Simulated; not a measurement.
{"step": "SiI3OCH(CH3)2* → SiI2OCH(CH3)2* + I*", "face": "C54-TiSi₂(111)", "about": "Part of a network of reactions for the thermal atomic layer deposition of TiSi2 on itself. The slab was cut from the crystal at rev-vdW-DF2's lattice (a = 4.805, b = 8.267, c = 8.541 Å), and is 6.9 Å thick, with its lowest 42% of atoms held and Si outermost. In rev-vdW-DF2 it had the lowest surface energy of 26 endings of 9 low-index faces that aren't polar, each in its smallest cell, at chemical potentials midway between those of the film's equilibria with its two neighbouring solids. In rev-vdW-DF2's tests of this slab with Cl, CO and an adatom, a finer k-mesh than the energies' moved an energy of adsorption by up to 0.01 eV (1.1%), a wider cell (where the site was the same) by 0.006 eV (0.5%), and more held layers by 0.04 eV (3.5%), where the percentages are of those energies' mean size. The film is taken to be this form of the crystal, though it may grow in another, or be amorphous.", "method": "Plane-wave PAW DFT in our DFT code. rev-vdW-DF2 made the structures and vibrations, from starts that learned potentials proposed, and r²SCAN+rVV10, optB88-vdW and RPBE are single points on those structures. optB88-vdW is close kin to rev-vdW-DF2, so their agreement shows little, and RPBE has no dispersion, so it binds large fragments too weakly. A star marks what is adsorbed. Each fragment is alone in its cell on a clean face, where a film that grows is crowded and rough. Energies are electronic, with no zero-point energy unless they say so. The slab is Ti24Si48, with its lowest 30 atoms held, in a cell of 1.36 nm² by 27.5 Å, with a dipole correction. Its k-mesh is 2×2 shifted for structures and 3×3 for energies, which are extrapolated from a Gaussian smearing of 0.2 eV. Each energy had a search for lower electronic states. rev-vdW-DF2's also tested for a magnet, and the other methods have spin only where it found one. Wavenumbers are with the slab held still, so by the reduced mass the stretch of a bond to one of its atoms is too low, by up to about half where that atom is much the lighter. Reactants and products are each at their lowest found, and apart, from runs that aren't among those timed here. For a metal complex that any cycle doses, a whole silane, H2, O2, O3 and N2O, that is only among the forms in which it lands from the gas. Free molecules and solids were relaxed in rev-vdW-DF2 too, in cells and meshes of their own, and each method has one cutoff for them and the slab. Atoms count as bonded within 1.22 times the sum of their covalent radii plus 0.1 Å, and hollows of different stacking aren't told apart.", "search": "The learned potential PET-MAD began 18 scans and 40 guesses with the bonds half made, and refined the lowest, which it also tried at 24 other places. Another learned potential climbed from 32 copies of the lowest tops. DFT tried 4 of the lowest paths, and a lower one may exist. Moves between sites and conformers are taken to be faster than the step. One calculator jumped between all these structures, which is the likely cause of any warning on its trajectory's energy.", "known_errors": ["Against 15 barriers of small molecules on Ru, Rh, Ir and NiAl, derived from measurements (three are those of functionals that match molecular beams, one of them RPBE), the mean absolute error was 0.41 eV (46% of the mean size) in rev-vdW-DF2, 0.50 (55%) in r²SCAN+rVV10, 0.35 (39%) in optB88-vdW and 0.16 (18%) in RPBE. On average rev-vdW-DF2 put the 7 from the gas 0.56 eV (77%) too low, the 5 splittings on the surface 0.29 eV (31%) too low and the 3 recombinations 0.28 eV (22%) too high. In rev-vdW-DF2, 29 differences between them of over 0.2 eV (0.87 on average) were 58% off, and 86% had the right sign. So rev-vdW-DF2 missed our pass mark (0.2 eV and 25%, with differences under 50% off and 85% right in sign). RPBE met it. Trends between faces are barely tested. No measured case had a halogen, a precursor or a large ligand, or was on Mo or a silicide.", "A random 162 steps were searched again on PET-MAD alone, about three times as hard and from another seed. In rev-vdW-DF2 its top was over 0.1 eV lower (about 14% of a typical barrier) in 24, and that much higher in 11. Only 10 of the lower ones were converged saddles that lead to the products, and those were at most 0.5 eV lower.", "As a test of the program alone, VASP made r²SCAN+rVV10 single points on the same structures for 1099 steps of smaller fragments without spin. Its barriers differed from our DFT code's by a mean 0.004 eV (0.6% of their mean size), and by at most 0.03."], "outcome": "The top is a saddle that was converged on DFT's forces, with a negative curvature along its mode. DFT relaxations from its two sides gave the structures before and after it. Those could stop at 0.05 eV/Å, so either may be a shelf and no true minimum.", "top_above_the_reactants_eV": {"rev-vdW-DF2": 0.23, "r²SCAN+rVV10": 0.34, "optB88-vdW": 0.25, "RPBE": 0.37, "range": "0.14 eV, 47% of their mean size (0.11 eV without RPBE)"}, "top_above_the_free_molecule_eV": {"rev-vdW-DF2": -0.61, "r²SCAN+rVV10": -0.46, "optB88-vdW": -0.72, "RPBE": 0.79, "range": "1.51 eV, 234% of their mean size (0.26 eV without RPBE)", "signs": "differ, but only by RPBE's"}, "reaction_energy_eV": {"rev-vdW-DF2": -1.26, "r²SCAN+rVV10": -1.21, "optB88-vdW": -1.18, "RPBE": -0.88, "range": "0.38 eV, 34% of their mean size (0.08 eV without RPBE)", "signs": "agree"}, "rates": {"about": "By transition-state theory, at kT/h over the highest in free energy of the top and the two sides, with no tunnelling, diffusion or count of equivalent paths. Where two fragments meet, a constant is per site, and is to be multiplied by both coverages. The adsorbate's atoms vibrate harmonically on a rigid slab, with imaginary modes and those under 50 cm⁻¹ raised to that, which understates the entropy of what is loosely bound.", "°C": [200, 300, 400], "forward": {"rev-vdW-DF2_zero_point_change_to_the_top_eV": -0.02, "rev-vdW-DF2_prefactor_over_the_top_at_300_°C_per_s": "3.5e+12", "log10_rate_constant_per_s": {"rev-vdW-DF2": [10.3, 10.7, 11.0], "r²SCAN+rVV10": [9.0, 9.7, 10.1], "optB88-vdW": [10.1, 10.5, 10.8], "RPBE": [8.8, 9.5, 9.9], "range": [1.5, 1.2, 1.1], "range_without_RPBE": [1.3, 1.0, 0.9]}}, "backward": {"rev-vdW-DF2_zero_point_change_to_the_top_eV": 0.0, "rev-vdW-DF2_prefactor_over_the_top_at_300_°C_per_s": "5.7e+12", "log10_rate_constant_per_s": {"rev-vdW-DF2": [-3.1, -0.3, 1.7], "r²SCAN+rVV10": [-3.7, -0.8, 1.2], "optB88-vdW": [-2.4, 0.2, 2.1], "RPBE": [-0.5, 1.8, 3.4], "range": [3.2, 2.6, 2.2], "range_without_RPBE": [1.3, 1.0, 0.9]}}, "from_the_gas": {"about": "Of an ideal gas that is trapped at every collision, and then either leaves or takes this step, on 15 sites a nm².", "collisions_per_site_and_s_at_10_Pa": [3700.0, 3400.0, 3100.0], "log10_chance_per_collision": {"rev-vdW-DF2": [-0.2, -0.7, -1.3], "r²SCAN+rVV10": [-1.3, -2.0, -2.4], "optB88-vdW": [0.0, -0.2, -0.6], "RPBE": [-14.6, -12.9, -11.7], "range": [14.6, 12.7, 11.1], "range_without_RPBE": [1.3, 1.8, 1.8]}}}, "in_rev-vdW-DF2": {"apart": {"SiI3OCH(CH3)2*": "I to 1 Ti", "SiI2OCH(CH3)2*": "O to 1 Si; Si to 1 Si and 1 Ti", "I*": "I to 1 Si and 1 Ti"}, "along_the_path": {"before": {"eV_against_the_top_on_the_structures_mesh": -0.15, "parting_Si12–I13_Å": 2.54, "bonded": "I to 1 Ti"}, "top": {"eV_against_the_top_on_the_structures_mesh": 0.0, "parting_Si12–I13_Å": 2.66, "bonded": "I to 1 Ti (×2)"}, "after": {"eV_against_the_top_on_the_structures_mesh": -0.95, "parting_Si12–I13_Å": 3.53, "bonded": "Si to 1 Si; I to 1 Si and 1 Ti; I to 1 Ti"}}, "at_the_top": {"bonds_to_the_slab_Å": {"I13–Ti(s)": [3.09], "I15–Ti(s)": [3.19]}, "own_bonds_Å": {"C1–C5": 1.52, "C5–C7": 1.52, "C5–O11": 1.46, "O11–Si12": 1.63, "Si12–I13": 2.66, "Si12–I14": 2.46, "Si12–I15": 2.64}, "bader_charge_e": -0.19, "bader_charges_e": {"C1": 0.03, "C5": 0.44, "C7": 0.03, "O11": -1.34, "Si12": 1.69, "I13": -0.31, "I14": -0.42, "I15": -0.33}, "work_function_eV": {"clean": 4.68, "with_it": 4.54}, "d_band_centre_of_the_bonded_atoms_when_clean_eV": 1.13, "largest_move_of_a_slab_atom_Å": 0.2, "wavenumbers_cm-1": "32i 17 18 31 34 45 54 57 66 72 79 84 124 133 175 222 259 286 342 385 415 453 697 873 907 917 979 1076 1127 1159 1312 1328 1352 1366 1420 1428 1434 1451 2872 2940 2943 3008 3011 3017 3021", "structure_Å": "C1 0.00 0.00 3.55; H2 1.07 0.20 3.41; H3 -0.56 0.73 2.95; H4 -0.26 0.14 4.61; C5 -0.34 -1.41 3.10; H6 -0.05 -1.54 2.04; C7 -1.81 -1.77 3.27; H8 -2.43 -1.09 2.67; H9 -2.00 -2.80 2.93; H10 -2.10 -1.68 4.32; O11 0.44 -2.34 3.92; Si12 1.56 -3.41 3.43; I13 0.33 -5.41 2.17; I14 2.56 -4.35 5.47; I15 3.45 -2.07 2.18; Ti(s) 0.05 -5.26 -0.90; Ti(s) 2.98 -1.42 -0.91"}}, "notes": ["SiI3OCH(CH3)2* is taken as it lands from the gas, with no full bond from its Si to the slab. A form with one may be much lower, and may be the one in which it lands on another face.", "In RPBE the reactant lies above the free molecule at this structure, so that method's rates here mean little."], "run_times": ["a search for a fragment's poses with the learned potential PET-MAD (87 atoms): 869 s on 16 vCPUs (AMD EPYC).", "a search for a step's saddles with the learned potential PET-MAD (87 atoms): 1,717 s on 16 vCPUs (Intel Xeon).", "rev-vdW-DF2 search for a saddle and its ends in our DFT code, with the learned potential PET-MAD choosing the steps, 2 runs (87 atoms): 836 to 1,967 s each on 16 vCPUs (Intel Xeon).", "rev-vdW-DF2 relaxation of a slab in our DFT code (72 atoms): 25 s on 16 vCPUs (AMD EPYC).", "rev-vdW-DF2 single point on a slab in our DFT code, with a search for lower electronic states, 3 runs (72 to 87 atoms): 23 to 763 s each on 16 vCPUs (AMD EPYC, Intel Xeon).", "r²SCAN+rVV10 single point on a slab in our DFT code, with a search for lower electronic states, 2 runs (72 to 87 atoms): 147 to 240 s each on 16 vCPUs (AMD EPYC, Intel Xeon).", "optB88-vdW single point on a slab in our DFT code, with a search for lower electronic states, 2 runs (72 to 87 atoms): 48 to 52 s each on 16 vCPUs (AMD EPYC).", "RPBE single point on a slab in our DFT code, with a search for lower electronic states, 2 runs (72 to 87 atoms): 43 to 48 s each on 16 vCPUs (AMD EPYC).", "searches for saddles and their ends with a learned potential, and not DFT (87 atoms): 9 s on one shared H100.", "rev-vdW-DF2 force constants of an adsorbate by finite differences in our DFT code, 3 runs (87 atoms): 879 to 1,530 s each on 16 vCPUs (Intel Xeon)."]}